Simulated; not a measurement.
{"subject": "Diffusion of one Ta adatom at a B step (with a triangular microfacet) of Zn(0001)", "series": ["Adatoms at a B step (with a triangular microfacet) of Zn(0001), in which the adatom changes", "Ta adatoms at a B step (with a triangular microfacet) of metals' close-packed faces, in which the substrate's metal changes"], "substrate": "The cell has Zn₁₀₈ and one adatom, in 7.78 × 18.63 Å at 90°, and is 25.9 Å high. It was cut from the hcp crystal (a = 2.594 Å in r²SCAN+rVV10, and r²SCAN+rVV10's c/a of 1.881), with close-packed rows along x, and its lowest 54 atoms are held. The slab is the vicinal (1 0 -1 8) face, whose straight steps have no kinks and lie only four or five rows apart. The clean slab was relaxed in each semilocal method, also from one random shake, which found nothing lower by over 0.02 eV. No other reconstruction was tried, whatever the real face does.", "method": {"r²SCAN+rVV10": "Plane-wave PAW in the DFT code, with a cutoff of 450 eV (the middle of a smooth one), 4 × 2 k-points shifted off Γ, Gaussian smearing of 0.15 eV extrapolated to zero, and a dipole correction. Spin is collinear, with a free moment. Each site and saddle is converged to 0.03 eV/Å on DFT's own forces, and each saddle's DFT curvature along its path is negative or nearly zero, unless a doubt says otherwise. Forces had an SCF tolerance of 1e-6 eV an atom, which is looser than the default. Each energy had the default, and the program's search for lower electronic states.", "PBEsol": "Converged in the same way at its own lattice constant (+0.1%), with a cutoff of 420 eV. Its points began at r²SCAN+rVV10's, and it had no search of its own for other sites or paths.", "RPBE": "Converged in the same way at its own lattice constant (+3.2%), with a cutoff of 420 eV. Its points began at r²SCAN+rVV10's, and it had no search of its own for other sites or paths.", "search": "The learned potential PET-MAD-S v1.6.0 and then PET-OMAD-S v1.0.0, corrected to this case's 23 r²SCAN+rVV10 points, proposed the structures. From 18 unlike places it found 2 sites and traced 2 paths between sites. Exchange with the surface's atoms isn't covered. Every energy here is DFT's, but which sites a saddle joins, and the stability of each point in other directions, rest on that corrected potential.", "left_out": "The energies have no zero-point or thermal part, and no spin–orbit coupling. The cell is neutral, and the surface has no defects but those named."}, "known_errors": ["Against 5 measured barriers along steps, r²SCAN+rVV10's median error is 35% (0.27 eV), and against 10 measured Ehrlich–Schwoebel barriers it is 0.15 eV (120% of their mean size), with 0.68 eV the worst. PBEsol's are 39% and 136%, and RPBE's 30% and 98%. Always guessing the median measured value would err by 18% and 0.05 eV (44%), so both miss our marks. It was noticed afterwards that one measured descent probably counts from a trap at the step's brink. Counted so, r²SCAN+rVV10's median error falls to 0.10 eV (85%), which still misses. Real steps have kinks, at which descent can be easier. On flat faces, mostly of metals, r²SCAN+rVV10's barriers have a median error of 26% against 87 measurements, which misses our mark of 20%.", "Against 26 measured adsorption energies of metal atoms, nearly all on metals, r²SCAN+rVV10's median error is 26% (0.53 eV; always guessing the measured median gives 15%), and it binds too strongly in 21. That misses our mark of 10%.", "A harder search from other starts, begun on another potential, was made for 7 random cases of this sort (1 slower one had not ended, and may do worse). It changed none of 27 barriers by over 0.03 eV, and 1 more had a value in only one of the searches. Rearranged structures are only met by chance, and it met one over 0.1 eV below the usual search's lowest in none of those cases.", "In 4 random cases at steps, one more layer with a finer k-mesh and more vacuum changed barriers by a mean of 0.02 eV (4% of their mean size) and at most 0.05 eV, and adsorption energies by a mean of 0.01 eV (1% or less of their mean size) and at most 0.01 eV. It changed one case's Ehrlich–Schwoebel barriers by more, from +0.09 to -0.06 eV by a hop, and from -0.07 to -0.16 by exchange. Wider terraces weren't tried. "], "meanings": "An adsorption energy is from the clean slab and the free atom, and is negative where the atom binds. The terrace's hop runs along the step, between the first and second rows behind the edge's own. A barrier for descending counts from the lowest site at the brink, or from the terrace's if the brink has none. An Ehrlich–Schwoebel barrier is the descent's saddle less that of the terrace's hop. In an exchange the adatom takes the place of an atom of the edge, and pushes it out to the step's foot. Exchange on the terrace and along the foot isn't covered, though on some (100) faces it is the terrace's easier move.", "doubts": ["Some of these results are doubtful; see the notes after them."], "energies_eV": {"adsorption energy in the rearranged structure": {"r²SCAN+rVV10": -6.382}}, "not_found": ["The barrier for hopping on the terrace isn't given in r²SCAN+rVV10, PBEsol and RPBE, as r²SCAN+rVV10's lowest route has its top at the brink, between the edge's row and the first one behind it. That route's top lies 1.10, 1.08 and 1.21 eV above the site.", "r²SCAN+rVV10 has no barrier for hopping along the step's foot, as its search found no stable site or no path for that.", "Nor is any Ehrlich–Schwoebel barrier given in r²SCAN+rVV10, PBEsol and RPBE, as those count from the terrace's saddle.", "r²SCAN+rVV10 has no barrier for descending by a hop, as its search found no stable site or no path for that."], "sites_and_saddles_in_r²SCAN+rVV10": {"terrace site": {"nearest_neighbours_A": "1 Zn at 2.47, 4 Zn at 2.70, 2 Zn at 2.73", "distance_beyond_the_edge's_row_A": -2.44, "height_over_the_edge's_row_A": 1.98, "most_displaced_atom_of_the_slab": "Zn, by 1.20 Å, with its neighbours 1 Zn at 2.47, 1 Zn at 2.54, 1 Zn at 2.56, 1 Zn at 2.57, 1 Zn at 2.58, 1 Ta at 2.70 Å", "adatom's_Bader_charge_e": 0.57, "adatom's_Hirshfeld_moment_muB": 0.0, "change_in_the_work_function_eV": -0.35, "atoms_around_the_adatom_A": "Ta 0.00 0.00 0.00; Zn 0.00 0.55 -2.41; Zn -2.60 0.07 -0.69; Zn 2.60 0.08 -0.70; Zn 1.29 2.25 -0.76; Zn -1.29 2.25 -0.76; Zn 1.27 -1.79 -1.62; Zn -1.27 -1.79 -1.62"}, "saddle on the terrace, whose barrier isn't given": {"energy_over_the_terrace_site_eV": 1.096, "nearest_neighbours_A": "1 Zn at 2.51, 1 Zn at 2.58, 1 Zn at 2.65, 1 Zn at 2.73", "distance_beyond_the_edge's_row_A": -1.06, "height_over_the_edge's_row_A": 1.73, "most_displaced_atom_of_the_slab": "Zn, by 0.57 Å", "adatom's_Bader_charge_e": 0.43, "adatom's_Hirshfeld_moment_muB": 2.23, "cell's_moment_muB": 2.58, "change_in_the_work_function_eV": -0.37, "adatom's_rough_share_of_the_motion_along_the_path": 0.43, "atoms_around_the_adatom_A": "Ta 0.00 0.00 0.00; Zn -0.52 -0.77 -2.33; Zn 0.92 2.03 -1.29; Zn -1.70 1.53 -1.34; Zn 2.09 -0.72 -1.60; Zn -3.02 -0.74 -1.59; Zn 0.85 -2.90 -2.35; Zn 3.44 1.47 -1.36; Zn 0.88 0.67 -3.97; Zn -1.78 -2.92 -2.36"}, "rearranged structure": {"energy_over_the_terrace_site_eV": -1.922, "nearest_neighbours_A": "1 Zn at 2.57, 1 Zn at 2.58, 2 Zn at 2.66, 1 Zn at 2.73, 3 Zn at 2.74", "distance_beyond_the_edge's_row_A": 2.19, "height_over_the_edge's_row_A": -0.36, "most_displaced_atom_of_the_slab": "Zn, by 1.68 Å, with its neighbours 1 Zn at 2.47, 1 Zn at 2.50, 1 Zn at 2.53, 1 Zn at 2.54, 1 Ta at 2.66, 1 Zn at 2.66 Å", "adatom's_Bader_charge_e": 0.79, "adatom's_Hirshfeld_moment_muB": 0.0, "change_in_the_work_function_eV": -0.01, "atoms_around_the_adatom_A": "Ta 0.00 0.00 0.00; Zn 0.00 1.46 -2.11; Zn 0.00 -2.58 0.15; Zn -2.62 0.34 -0.23; Zn 2.62 0.34 -0.22; Zn 1.30 -0.82 -2.26; Zn -1.30 -0.82 -2.26; Zn 1.30 2.41 0.01; Zn -1.30 2.41 0.01; Zn 2.47 -2.16 -0.12; Zn -2.47 -2.16 -0.12; Zn 0.00 -3.08 -2.76"}}, "clean_surface": {"work_function_eV": {"r²SCAN+rVV10": 4.28, "PBEsol": 4.26, "RPBE": 3.95}}, "free_atom": {"moment_muB": {"r²SCAN+rVV10": 3.0, "PBEsol": 3.0, "RPBE": 3.0}}, "notes_on_the_results": {"doubts": ["At the rearranged structure an atom far from the adatom has moved by 1.2 Å, so its energy probably depends on the cell's size."]}, "run_times": ["r²SCAN+rVV10 relaxation of a bulk metal in the DFT code (2 atoms): 10 s on 8 vCPUs (AMD EPYC).", "r²SCAN+rVV10 relaxation of a clean slab (108 atoms): 412 s on 16 vCPUs (AMD EPYC).", "search for sites and paths on the learned potential PET-MAD-S v1.6.0 (109 atoms): 314 s on 8 vCPUs (Intel Xeon).", "r²SCAN+rVV10 single points that steer the search in the DFT code, 7 runs (109 atoms): 16 to 43 s each on one H100.", "search for sites and paths on the learned potential PET-OMAD-S v1.0.0, corrected to the DFT points so far, 4 runs (109 atoms): 262 to 527 s each on 8 vCPUs (AMD EPYC, Intel Xeon).", "r²SCAN+rVV10 points that settle a minimum, and its search for lower states, in the DFT code, 2 runs (109 atoms): 50 to 76 s each on one H100.", "r²SCAN+rVV10 points that settle a saddle, and its search for lower states, in the DFT code (109 atoms): 92 s on one H100.", "r²SCAN+rVV10 single point of a clean slab, with the search for lower states, in the DFT code (108 atoms): 334 s on 16 vCPUs (AMD EPYC).", "r²SCAN+rVV10 states of a free atom in the DFT code (1 atoms): 49 s on 8 vCPUs (AMD EPYC).", "PBEsol relaxation of a bulk metal in the DFT code (2 atoms): 8 s on 8 vCPUs (AMD EPYC).", "PBEsol relaxation of a clean slab, 2 runs (108 atoms): 30 to 215 s each on 16 vCPUs (AMD EPYC).", "PBEsol single point of a clean slab, with the search for lower states, in the DFT code (108 atoms): 244 s on 16 vCPUs (AMD EPYC).", "PBEsol states of a free atom in the DFT code (1 atoms): 16 s on 8 vCPUs (AMD EPYC).", "PBEsol points that settle a minimum, and its search for lower states, in the DFT code (109 atoms): 40 s on one H100.", "PBEsol points that settle a saddle, and its search for lower states, in the DFT code (109 atoms): 56 s on one H100.", "RPBE relaxation of a bulk metal in the DFT code (2 atoms): 8 s on 8 vCPUs (AMD EPYC).", "RPBE relaxation of a clean slab, 2 runs (108 atoms): 67 to 287 s each on 16 vCPUs (AMD EPYC).", "RPBE single point of a clean slab, with the search for lower states, in the DFT code (108 atoms): 259 s on 16 vCPUs (AMD EPYC).", "RPBE states of a free atom in the DFT code (1 atoms): 17 s on 8 vCPUs (AMD EPYC).", "RPBE points that settle a minimum, and its search for lower states, in the DFT code (109 atoms): 69 s on one H100.", "RPBE points that settle a saddle, and its search for lower states, in the DFT code (109 atoms): 82 s on one H100."]}